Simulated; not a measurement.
{"formula": "ZnMo2O7", "space_group": "P2_1", "property": "vacancy", "of": {"defect": "Mo vacancy", "charge": 0}, "method": {"name": "r²SCAN supercell, relaxed in a fixed cell", "program": "dft", "known_error": "In 25 pure metals the vacancy's energy was 0.3 eV from the measured one on average and up to 1.1 eV off, and five vacancies other than O's in compounds with a gap were 0.2 to 1.1 eV too low; no alloy or metallic compound was checked, and of magnetic compounds only two oxides, whose O vacancies were 0.3 and 0.9 eV too high."}, "notes": ["Only the neutral defect was calculated, though in a crystal with a gap a charged one may cost less.", "An element's sites are numbered in the order in which the structure lists them.", "The remaining notes are on the crystal's structure and ground state.", "In a wide-gap oxide of Ti, V, Nb, Ta, Mo or W, the gap in r²SCAN is typically 0 to 15% below the measured edge of absorption, by our tests."], "caution": "The crystal's structure or ground state is in some doubt; see the notes after the results.", "values": {"formation_energy_with_its_atom_put_in_its_element_eV": null, "element_as": null, "change_of_net_moment_muB": null}, "structure": {"cell": {"a": 5.778, "b": 6.859, "c": 8.021, "beta": 109.59}, "sites": [["Zn", "2a", -0.1157, 0, 0.1164], ["Mo", "2a", 0.0175, 0.5234, 0.289], ["Mo", "2a", 0.5367, 0.4662, 0.714], ["O", "2a", 0.02, 0.4342, 0.0816], ["O", "2a", 0.1997, 0.0982, 0.2811], ["O", "2a", 0.1888, 0.8834, 0.6582], ["O", "2a", 0.1098, 0.2589, 0.7372], ["O", "2a", 0.304, 0.491, 0.4921], ["O", "2a", 0.3637, 0.7299, 0.2418], ["O", "2a", 0.4374, 0.5592, 0.8848]], "relaxed_in": "r²SCAN", "starting_structure": "a calculated one from the Materials Project"}, "ground_state": {"method": "r²SCAN", "program": "dft", "energy_above_hull_meV_per_atom": 70, "magnetic_order": "none"}, "notes_on_the_results": {"notes": ["Its energy isn't settled. Of the 38 atoms over 5.1 Å away, it moves 3 by more than the 0.5 Å that is allowed. The largest such move is Zn's 1.13 Å, so the supercell may be too small for it, or the crystal unstable. The crystal itself has a lower form, into which the defect lets it relax. With the atom put back, the supercell of 80 atoms relaxes to 5 meV per atom under the crystal, or 0.44 eV in all. There Zn has moved furthest, by 1.20 Å, and to within 0.1 Å the space group is P2_1. In a supercell of 80 atoms that repeats every 10.7 Å, the calculation gave 10.36 eV for the vacancy on Mo1, against bcc Mo (space group Im-3m). The vacancy is set against the supercell relaxed without it, which lies 0.44 eV under the undistorted crystal. A lone vacancy's energy in this crystal may be very different, so nothing here counts as a value. A learned potential (PET-OMat) gave DFT its first guess. Ten further starting structures for DFT, on one of the sites, had a new bond or two between the vacancy's anions, or one anion moved into the empty site. Those gave no clearly lower form.", "The remaining notes are on the crystal's structure and ground state.", "The crystal's relaxation moved far from the starting structure."]}, "run_times": {"this_property": ["The learned potential PET-OMat, relaxations of a supercell with a vacancy (79 atoms, 2 defect positions): 3.2 min on 16 vCPUs (Intel Xeon).", "r²SCAN relaxation in a fixed cell, 14 runs (9 k-points): from 49 s (80 atoms, 8 steps) to 3.4 min (79 atoms, 42 steps) on 16 vCPUs (AMD EPYC), summing to 30 min.", "r²SCAN single point, 31 runs: from 27 s (79 atoms, 9 k-points) to 3.3 min (79 atoms, 9 k-points, spin-polarised) on 16 vCPUs (AMD EPYC), summing to 42 min.", "r²SCAN single point, 2 runs (20 atoms): 17 s (36 k-points) and 22 s (48 k-points) on 4 vCPUs (AMD EPYC).", "Together these used 20 vCPU-hours.", "Its runs, timed or not, include those on the perfect crystal, but not any shared ones behind its element's energy."]}}